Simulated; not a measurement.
{"formula": "La3InO6", "space_group": "Cmc2_1", "property": "point defect", "of": {"defect": "Mg on In's site"}, "method": {"name": "HSE06 supercell at one k-point, with the atoms held where r²SCAN left them after a search in PBEsol, and corrected for its size", "program": "VASP 6.6.1, with our DFT code for the band gap and the permittivities, and pydefect 0.10.1 for the correction", "known_error": "Only two deep acceptors' levels were checked, which were 0.06 and 0.13 eV deeper than measured."}, "notes": ["Charges from +1 to −1 were calculated, in a supercell of 60 atoms whose images lie 9.6 Å apart. There, at one mean-value k-point, away from Γ, VASP relaxed ten defect structures with PBEsol, and then, with r²SCAN, the best at each charge that the defect held. A relaxation stops, often at its first step in the second functional, once it is predicted to gain under 4 meV more in the first or 8 meV in the second, and that gain is counted. One that runs out of steps may have up to 50 meV left. The size correction (after Kumagai and Oba) uses a static permittivity of 17.3 to 18.4 by axis.", "This Mg has no valence electron left to give once the defect's charge is −1, so at +1 the further holes are on the host's atoms. Only the nearest neighbours are listed, so longer bonds may be left out.", "The remaining notes are on the crystal's structure and ground state.", "The gap in r²SCAN is typically 20 to 30% too narrow, by our tests."], "caution": "Some of these results are doubtful; see the notes after them.", "structure": {"cell": {"a": 9.466, "b": 11.902, "c": 5.842}, "sites": [["La", "4a", 0, 0.1034, 0], ["La", "8b", 0.1958, 0.3934, 0.0432], ["In", "4a", 0, 0.314, 0.5678], ["O", "4a", 0, 0.2823, 0.2256], ["O", "4a", 0, 0.4681, 0.734], ["O", "8b", 0.1594, 0.0135, 0.2732], ["O", "8b", 0.1595, 0.2365, 0.7569]], "relaxed_in": "r²SCAN", "starting_structure": "a calculated one from the Alexandria database"}, "values": {"host_band_gap_eV": 4.28, "stable_charges": [1, 0, -1], "transition_levels": [{"charges": "+1/0", "above_valence_band_eV": 0.74, "below_conduction_band_eV": 3.54}, {"charges": "0/-1", "above_valence_band_eV": 0.88, "below_conduction_band_eV": 3.39}]}, "ground_state": {"method": "r²SCAN", "program": "our DFT code", "energy_above_hull_meV_per_atom": 29, "magnetic_order": "none"}, "notes_on_the_results": {"notes": ["VASP then ran HSE06 on three of the defect's structures and on the perfect cell, with the atoms held. Those are the states that were stable in r²SCAN or might become so, and the hybrid hasn't tested any other charge. The valence-band top is the perfect cell's highest level, moved by r²SCAN's step from its k-point to the true top, and the gap of 4.3 eV is HSE06's by our DFT code.", "As the Fermi level rises through the gap, the defect's charge goes from +1 to 0, then −1. (+1/0) lies 0.74 eV above the valence-band top and 3.54 eV below the conduction-band bottom. (0/−1) lies 0.88 eV above the valence-band top and 3.39 eV below the conduction-band bottom.", "Counting from the valence-band top, the study from r²SCAN's energies, in the same gap, has (+1/0) at 0.47 eV; (0/−1) at 0.92 eV.", "At a charge of −1, it has 4 O at 2.00 Å, where In had 4 O at 2.03 to 2.09 Å. At a charge of 0, with one unpaired electron and 72% of the atoms' spin on one O, it has 4 O at 1.96 to 2.10 Å, where In had 4 O at 2.03 to 2.09 Å. At a charge of +1, it has 4 O at 1.96 to 2.05 Å, where In had 4 O at 2.03 to 2.09 Å, and lies 0.4 Å off the site, and one O atom has moved 1.4 Å off its site, and two O have formed a bond of 1.53 Å.", "At a charge of +1, HSE06 leaves a force of 1.3 eV/Å, net of any in the perfect cell, on an atom, so that state might gain up to some tenths of an eV by relaxing.", "The charge 0 is stable by only 0.07 eV, which is within this method's error, so it may not be stable at all. In the study in r²SCAN, the last hole at a charge of +1 is bound hardly more deeply, if at all, than one that traps itself in the perfect crystal, which gains 0.50 eV with its self-interaction avoided. So it may belong or pass to the host, and that charge may not be stable. HSE06 often makes so wide a gap too narrow, by a few tenths of an eV or, in the widest, by over 2 eV, so levels may lie further from one edge or both than is given, and one just inside the true gap may be missed."]}, "run_times": {"this_property": ["Our DFT code, r²SCAN single point (20 atoms, 32 k-points): 20 s on 4 vCPUs (Intel Xeon Platinum 8488C).", "Our DFT code, HSE06 single point with band energies (20 atoms, 16 k-points, bands at 2 k-points): 47 s on 16 vCPUs (AMD EPYC 9R45).", "Our DFT code, r²SCAN single point with band energies (20 atoms, 54 k-points, bands at 4 k-points): 64 s on 4 vCPUs (AMD EPYC 7R43).", "Our DFT code, r²SCAN DFPT Γ-point phonons, permittivity and Born charges with their ground state (20 atoms, 32 k-points, further k-points of its own for the field's response): 1.7 min on 16 vCPUs (AMD EPYC).", "pydefect, finite-size charge corrections, 11 runs: 2 to 4 s each on 4 vCPUs, summing to 34 s.", "Its runs, timed or not, include those on the perfect crystal, and the semilocal search for the defect's structures."]}}